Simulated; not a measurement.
{"formula": "La8PtGa2", "space_group": "C2/m", "property": "optical response and colour of a metal", "method": {"name": "r²SCAN", "program": "dft", "known_error": "In our tests on 21 metals, its reflectance near 633 nm missed the measured one by 4 percentage points in the median, but by 19 to 28 in copper, TiN and AuAl₂, and in an earlier test by 38 in VN."}, "notes": ["The spectrum is that of independent particles, without local fields or spin–orbit coupling. The free electrons' damping isn't calculated, but taken as 0.1 eV. The transitions between bands are smeared by 0.1 eV, and their lifetimes, which would smooth peaks and dips, are left out.", "A reflectance is a flat surface's at normal incidence, and the colour is that of its mirror reflection in daylight. They and ε are means over polarisations. The film is free-standing and has that mean ε, and the sunlight is AM1.5G. The sphere is far smaller than the wavelength, and a value for a range is a mean over photon energy.", "r²SCAN misplaces the f levels of La, so the transitions from or to them are unreliable.", "The lowest plasmon is taken as the first energy at which ε₁ rises through zero with an ε₂ under 2, or under 5 if that zero is sharp. The strongest peak of energy loss can lie far higher. Over 8 eV ε₁ often grazes zero, so the plasmon can be many eV wide, and another zero could have counted. Its energy hasn't been tested against measurement."], "values": {"unscreened_plasma_energy_of_free_electrons_eV": 2.14, "least_unscreened_plasma_energy_over_polarisations_eV": 1.79, "polarisation_of_plasmon_and_onset": "in the direction in which the crystal conducts best", "lowest_plasmon_eV": 11.42, "interband_onset_eV": null, "reflectance_percent": {"450 nm": 63, "550 nm": 65, "633 nm": 64, "650 nm": 64}, "permittivity_at_633_nm": {"ε1": -7.9, "ε2": 25}, "interband_ε2": {"0.5 eV": 94, "0.75 eV": 61, "1 eV": 45, "1.25 eV": 40, "1.5 eV": 33, "2 eV": 24, "3 eV": 10, "5 eV": 5.6}, "plasmonic_quality_−ε1/ε2_at_633_nm": 0.32, "colour_CIELAB": {"L*": 84, "a*": -1, "b*": 1, "C*": 1}, "sunlight_absorbed_by_an_opaque_piece_percent": 35, "daylight_through_a_10_nm_film_percent": 20, "width_of_hyperbolic_range_eV": 0.0, "absorption_of_a_small_sphere_in_water_um2_per_um3": {"400 to 700 nm": 16, "700 to 1350 nm": 4.0}, "mean_interband_ε2_from_800_to_2500_nm": 51}, "structure": {"cell": {"a": 19.579, "b": 5.152, "c": 6.92, "beta": 104.46}, "sites": [["La", "4i", 0.0911, 0, 0.4486], ["La", "4i", 0.1575, 0, 0.9701], ["La", "4i", 0.287, 0, 0.7035], ["La", "4i", 0.4796, 0, 0.209], ["Pt", "2a", 0, 0, 0], ["Ga", "4i", 0.3185, 0, 0.2717]], "relaxed_in": "r²SCAN", "starting_structure": "a calculated one from the Alexandria database"}, "ground_state": {"method": "r²SCAN", "program": "dft", "energy_above_hull_meV_per_atom": 39, "magnetic_order": "none"}, "notes_on_the_results": {"notes": ["The free electrons' plasma energy is 2.14 eV (2.3 at 14° from c, 2.3 along b and 1.8 at 28° from a). The plasmon is given for light polarised in the direction in which the crystal conducts best. With the transitions between bands, the lowest plasmon lies at 11.42 eV, where that polarisation's ε₁ rises through zero and ε₂, with the free electrons' part, is 0.64.", "For light polarised in the direction in which the crystal conducts best, the ε₂ of the transitions between bands is already over 1 at 0.3 eV, the lowest energy that is looked at, so no onset is given. A clear window, in which it stays under 1 just above the plasmon, is looked for only where the plasmon lies under 5 eV.", "At 633 nm, depending on the polarisation, the reflectance runs from 62 to 65%, a contrast of 2 points by the unrounded values.", "The absorption of a small sphere of it in water has no strong, clear peak between 0.5 and 5 eV, but rises to 94 μm² per μm³ by 5 eV. The sphere's plasmon needs ε₁ near −3.5 and a small ε₂.", "From 0.42 eV to 1.43 eV, ε₁ is negative for one polarisation and positive for another. But to count as hyperbolic it has to be larger in size than ε₂ in both, and no such range is 0.05 eV wide. Within that stretch it comes nearest at 0.76 eV, where ε is −18 + 71i at 28° from c and 9.4 + 55i at 42° from a."]}, "run_times": {"this_property": ["r²SCAN single point with independent-particle optics (11 atoms, 200 k-points, 100-point k-mesh for the optics, 259 bands, k·p interpolation between the k-points): 89 s on 16 vCPUs (AMD EPYC)."]}}